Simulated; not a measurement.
{"formula": "La2CuO4", "space_group": "Cmce", "property": "effective masses", "method": {"name": "r²SCAN without spin–orbit coupling or phonons, as the bare bands' conductivity masses, averaged over each edge's carriers at 300 K", "program": "The DFT code and BoltzTraP2 26.3.1", "known_error": "We have no test on magnets, whose masses depend strongly on the functional."}, "notes": ["A carrier's mass is the harmonic mean over directions.", "The distance to the next band is the least at one k-point, among the states within 0.1 eV of the edge.", "The moments are held in their order, which a real crystal may have lost at 300 K. Another order, even of nearly the same energy, can halve or double a heavy mass.", "Values are capped at 50 mₑ. A heavier mass is only rough, and the interpolation's noise can make it far too light.", "Coordinates of k are in the reciprocal axes of the conventional cell.", "The remaining notes are on the crystal's structure and ground state.", "A real form can lie above another if it is made at high pressure or temperature. DFT can also misrank two forms, as r²SCAN puts rutile above anatase, and hcp Co above bcc.", "r²SCAN can choose the wrong magnetic order, or give one to a crystal that really has none."], "caution": "Some of these results are doubtful; see the notes after them.", "structure": {"cell": {"a": 5.313, "b": 13.168, "c": 5.447}, "sites": [["La", "8f", 0, 0.1389, 0.4888], ["Cu", "4a", 0, 0, 0], ["O", "8e", 0.25, 0.4911, 0.25], ["O", "8f", 0, 0.1858, 0.0508]], "relaxed_in": "r²SCAN", "starting_structure": "a measured one from the Crystallography Open Database"}, "values": {"electron_mass_mₑ": 1.7, "electron_masses_by_direction_mₑ": {"along a": 1.1, "along c": 1.1, "along b": "over 50"}, "electron_density_of_states_mass_mₑ": 3.8, "effective_density_of_conduction_states_at_300_K_per_cm3": 1.9e+20, "conduction_bottom_at": "zone-boundary point k = (0.5, 0.5, 0.5)", "distance_to_the_next_conduction_band_of_its_spin_eV": 2.55, "hole_mass_mₑ": 1.0, "hole_masses_by_direction_mₑ": {"along c": 0.4, "along a": 2.5, "along b": 10}, "hole_density_of_states_mass_mₑ": 3.1, "effective_density_of_valence_states_at_300_K_per_cm3": 1.4e+20, "valence_top_at": "zone-boundary point k = (0, 0, 0.5)", "distance_to_the_next_valence_band_of_its_spin_eV": 0.31}, "ground_state": {"method": "r²SCAN", "program": "dft", "energy_above_hull_meV_per_atom": 25, "magnetic_order": "antiferromagnetic"}, "notes_on_the_results": {"notes": ["Electrons, whose edge lies at the zone-boundary point k = (0.5, 0.5, 0.5): 1.07 mₑ along a, 1.15 along c and 280 along b, with a harmonic mean of 1.66. Their density-of-states mass, with all bands and valleys, is 3.80 mₑ. At the edge's own wavevector, the next band of its spin lies 2.78 eV higher. Among the states within 0.1 eV of the edge, that vertical distance falls to about 2.55 eV.", "The gap of these bands, 0.86 eV, is well under HSE06's, 3.26, but HSE06 can overstate the gaps of such compounds, so either may be the nearer.", "The remaining notes are on the crystal's structure and ground state.", "The crystal lies 25 meV per atom above another structure of this formula, one from the Materials Project in space group I4/mmm.", "Without a U, the gap in r²SCAN of a compound with moments on an open d shell can be several times too narrow."]}, "run_times": {"this_property": ["r²SCAN single point with band energies, 5 runs (14 atoms, 200 k-points, spin-polarised): from 30 s (bands at 86 k-points) to 55 s (bands at 298 k-points) on 16 vCPUs, summing to 4.0 min.", "BoltzTraP2, band interpolation and Boltzmann transport (14 atoms, 6 bands, 606 irreducible k-points): 11 s on 4 vCPUs (Intel Xeon).", "Together these used 66 vCPU-minutes."]}}